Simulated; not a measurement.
{"formula": "MgMn4Si8O22", "space_group": "P1", "property": "band gap", "method": {"name": "HSE06, without phonons or spin–orbit coupling", "program": "dft", "known_error": "In our tests on 44 magnetic insulators of 3d metals, HSE06 missed the measured gap, mostly an edge of absorption, by 0.7 eV on average, and was usually too wide."}, "notes": ["Whether the gap is direct is judged in the zone of the magnetic cell, which is twice as large as the crystal's primitive cell and folds its bands.", "The remaining notes are on the crystal's structure and ground state.", "r²SCAN+U can choose the wrong magnetic order, or give one to a crystal that really has none."], "values": {"band_gap_eV": 1.96, "gap_type": "direct", "least_direct_gap_eV": 1.96, "sizes_of_the_largest_moments_within_atomic_spheres_μB": {"Mn": 4.1}}, "structure": {"cell": {"a": 7.047, "b": 7.551, "c": 8.58, "alpha": 98.99, "beta": 103.59, "gamma": 107.59}, "sites": [["Mg", "1a", -0.0048, -0.0007, -0.0007], ["Mn", "1a", 0.2573, 0.167, 0.793], ["Mn", "1a", 0.4735, 0.4316, 0.5692], ["Mn", "1a", 0.7245, 0.1813, 0.7913], ["Mn", "1a", 0.9618, 0.4318, 0.5768], ["Si", "1a", 0.0876, 0.6024, 0.9682], ["Si", "1a", 0.1288, 0.0165, 0.4101], ["Si", "1a", 0.366, 0.4231, 0.161], ["Si", "1a", 0.3732, 0.787, 0.7969], ["Si", "1a", 0.556, 0.0219, 0.3974], ["Si", "1a", 0.6512, 0.591, 0.9632], ["Si", "1a", 0.8205, 0.8229, 0.5787], ["Si", "1a", 0.835, 0.1827, 0.2156], ["O", "1a", 0.2233, 0.5576, 0.124], ["O", "1a", 0.2212, 0.7894, 0.9165], ["O", "1a", 0.2212, 0.2148, 0.554], ["O", "1a", 0.257, 0.2157, 0.0308], ["O", "1a", 0.2597, 0.5967, 0.6449], ["O", "1a", 0.3069, 0.958, 0.3544], ["O", "1a", 0.4038, 0.3995, 0.3452], ["O", "1a", 0.4273, 0.9888, 0.7493], ["O", "1a", 0.5505, 0.4069, 0.8042], ["O", "1a", 0.5827, 0.5351, 0.1197], ["O", "1a", 0.589, 0.7679, 0.9081], ["O", "1a", 0.6127, 0.0499, 0.2297], ["O", "1a", 0.6189, 0.8522, 0.4647], ["O", "1a", 0.6853, 0.2201, 0.5437], ["O", "1a", 0.754, 0.6084, 0.6066], ["O", "1a", 0.8321, 0.1887, 0.0309], ["O", "1a", 0.9074, 0.6808, 0.0131], ["O", "1a", 0.9218, 0.9859, 0.7533], ["O", "1a", 0.9323, 0.3803, 0.3535], ["O", "1a", 0.9821, 0.0429, 0.2439], ["O", "1a", 0.9929, 0.422, 0.8078], ["O", "1a", 0.9953, 0.8504, 0.4804]], "relaxed_in": "r²SCAN+U (U = 1.7 eV on Mn)", "starting_structure": "a calculated one from the Materials Project"}, "ground_state": {"method": "r²SCAN+U", "program": "dft", "energy_above_hull_meV_per_atom": 56, "band_gap_eV": 0.8, "magnetic_order": "antiferromagnetic"}, "run_times": {"this_property": ["HSE06 single point with band energies (70 atoms, 8 k-points, bands at 4 k-points, spin-polarised): 2.3 min on 32 vCPUs (AMD EPYC)."]}}